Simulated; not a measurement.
{"title": "Selective deposition: binding and first reactions of MoO₂Cl₂ [dichlorodioxomolybdenum] on bare Co(0001)", "notation": "A star marks what is bound to the surface.", "series": [{"series": "Selective deposition: MoO₂Cl₂ [dichlorodioxomolybdenum] on each surface", "what_changes": "the surface"}, {"series": "Selective deposition: each precursor on bare Co(0001)", "what_changes": "the precursor"}], "method": {"slab": "The slab was cut from the bulk crystal, with 4 atomic layers. The lowest 2 are held at the bulk's places. For this record DFT relaxed all but the 32 held atoms of the slab's 64 (Co₆₄), in a periodic cell of 9.85 by 9.85 Å at 120° (0.84 nm²) that is 25 Å high.", "dft": "Plane-wave PAW DFT in our DFT code, with a cutoff of 540 eV (around which the plane waves fade out), a 3×3 mesh of k-points shifted from Γ by 0.5 and 0.5 of a step, Gaussian smearing of 0.2 eV and a dipole correction. Each gas is one molecule in a box, at the same cutoff. Structures were converged on r²SCAN+rVV10's own forces, to 0.03 eV/Å unless a doubt says otherwise, by our optimiser, in which a learned potential only chooses the next point. Each energy is then a single point with a search for lower electronic states, magnetic ones included. That search keeps the slab's magnetic order.", "search_for_poses": "Poses of the whole molecule were proposed by the learned potential PET-MAD-S 1.6.0, the learned potential PET-OMat-S 1.0.0 and another learned potential, from 288 starts and by brief heating. DFT relaxed 6 of the lowest. The bound state is the lowest that stayed whole, of those and of the reactions' own starts, and a lower one may exist.", "search_for_reactions": "The sorts of reaction were chosen by rule, from the molecule's groups and the face's sites. Each was searched with the potential PET-MAD (PET-MAD-S 1.6, learned from r²SCAN without spin), with D3(BJ) added, from many docked starts at a few sites of each kind and from the lowest poses, by climbing from half-made bonds and by driving them. DFT followed the likeliest paths of the likeliest sorts, going by their tops and by how firmly their products are held. A product is its own path's, and a lower one may lie at another site. A saddle has a negative curvature in DFT, and was followed down on both sides. No barrier was searched for between the gas, the bound state and a path's own start. A lower path, or another reaction altogether, may exist.", "warnings": "The optimiser's points go through the program's interface for dynamics, which can warn of a trajectory's energy whenever the search jumps to an unrelated structure. A real change of electronic state at a given structure shows against its single point, and is then listed as a doubt.", "states": "All of these are r²SCAN+rVV10's, unless a key names another method. An atom's number is its place in the cell, and a bonded neighbour is any atom within about 1.3 times the sum of the covalent radii, which at a saddle can be a mere contact. Energies count from the surface before the step, with any arriving gas far away. An imaginary wavenumber is from DFT's curvature along a direction that the optimiser's model gave, so its size is a lower limit. Atoms' moments are Hirshfeld's. Where a molecule has no bound empty level, its LUMO is a state of its box. A d band's centre is taken from 10 eV below the Fermi level to 5 eV above. The dipole is the whole cell's, and is positive where its positive end is on top. Positions are those of the molecule and the atoms that hold it, with the vacuum along +z."}, "known_errors": ["This method's transition states missed our check against measurements: r²SCAN+rVV10 put 18 of 19, mostly of small molecules on silicon and metals, lower against the gas than experiments do, and was off by 0.38 eV on average (76% of their mean size, or 3.7 decades in a rate at 250 °C), and rev-vdW-DF2 by 0.30 eV (59%). A second check judged r²SCAN+rVV10's mean errors by pass marks that we fixed beforehand. Its measurements are mostly of small molecules, and its desorptions mostly of weakly bound ones, near 200 K. The 55 free-energy barriers to desorption from metals were 22% off, mostly too high, which passes, but is no better than guessing one value for all (rev-vdW-DF2 was 30% off, mostly too low, and misses). Without Au and Ag r²SCAN+rVV10's error is 32%, which would miss. The 31 on bare oxides and graphite were 18% off, which passes (rev-vdW-DF2 was 29% off, and misses). The 20 prefactors of desorption were 1.5 decades off, mostly too high, which only just passes, but is no better than guessing one value for all. The 16 free-energy barriers to a first reaction on metals were 26% off, mostly too low, which misses (rev-vdW-DF2 was 26% off, mostly too low, and misses). The 14 free-energy barriers to a layer's decomposition on metals were 51% off, mostly too high, which misses, and is no better than guessing one value for all (rev-vdW-DF2 was 50% off, and misses). The worst was four times too high, in a perfect layer that left its fragments no free site, and 3 more layers gave no value. The 10 chances that a precursor reacts at a collision were 4.2 decades off, too high in 8, which misses, and is no better than guessing one value for all (rev-vdW-DF2 was 4.0 decades off, too high in 8, and misses). About half of those references are our estimates from the dose that saturates a face, whereas the calculation is for its best site. The 12 chances that H₂ or CH₄ reacts at a collision with a metal were 1.6 decades off, too high in 12, which passes (rev-vdW-DF2 was 1.0 decades off, too high in 10, and passes). The 43 full layers' densities were 27% off, which misses. On metals the outcome was right for 42 of 43 molecules that react on heating, and 18 of 27 that leave whole, which misses. Another 5 of its slowest cases hadn't ended. No rate was checked for a precursor of Mo, Ru or Hf, on a native oxide, or for any precursor on a layer.", "In r²SCAN+rVV10, 39 bound states moved by 0.02 eV on average (1% of the binding), and by 0.2 eV at most. The tops of 34 fastest reactions moved by 0.11 eV (11% of the barrier): four were lower by 0.1 to 0.5 eV, and three were higher, the worst by 0.8 and 1.2 eV. Once a slower reaction's top fell by 0.5 eV, which made it the fastest. Both searches share their potentials and their rules for sites, so they can miss the same path.", "Four cases with cobalt's spin, three of them on its oxide, were repeated in VASP as r²SCAN+rVV10 single points. Of their 14 energies, 12 agree within 0.03 eV (by 1% of their mean size, on average). The other two are 0.4 and 1.1 eV higher in VASP (32% and 24%), which kept another spin in the first, and probably another electronic state in the second. Two repeats on the metal didn't finish.", "Outside the rates, energies are electronic ones, extrapolated to no smearing, with no zero-point, thermal or entropy terms and no spin–orbit coupling. They hold for this slab and coverage, and the slab's size wasn't varied for this case.", "The face is one ideal slab, without steps, defects or impurities other than any that its description names, and it carries one such molecule in each cell.", "These are calculated steps on ideal slabs, and no forecast of whether or where a film grows, even where the methods agree. A rule that we built on such steps called 22 of 50 published cases of selective deposition rightly (44%), where always saying “no selectivity” gets 25."], "binding": {"value": {"quantity": "adsorption energy, which is negative where it binds. With its sign turned it's the barrier to desorption, if none lies in the way of adsorption", "eV": {"r²SCAN+rVV10": -2.76, "optB88-vdW": -2.23, "rev-vdW-DF2": -2.22, "RPBE": -0.46}}, "relaxed_poses_above_the_lowest_in_r²SCAN+rVV10_eV": "0.00, 0.04 (it reacted), 0.09, 0.10, 0.29, 1.25. These are the relaxations' own energies, before any search for a lower magnetic state.", "held_by": "4 bonds between its Mo and the face's Co, 4 bonds between its O and the face's Co and 2 bonds between its Cl and the face's Co", "shortest_distances_Å": {"its Mo to the face's Co": 2.36, "its O to the face's Co": 1.97, "its Cl to the face's Co": 2.37}, "its_most_stretched_bond": "Mo–Cl, by 18%", "states": {"the surface alone": {"bonded_neighbours_Å": {"Co49": "9 Co at 2.39 to 2.46", "Co53": "9 Co at 2.39 to 2.46"}, "bader_charges_e": {"Co49": -0.02, "Co53": -0.02}, "moments_muB": {"cell": 114.57, "Co49": 1.8, "Co53": 1.8}, "work_function_eV": 5.11, "d_band_centres_from_the_fermi_level_eV": {"Co49": -1.72, "Co53": -1.72}, "cell's_moment_by_method_muB": {"r²SCAN+rVV10": 114.6, "rev-vdW-DF2": 106.6, "optB88-vdW": 106.2, "RPBE": 107.5}, "dipole_e_Å": 0.02}, "the free molecule": {"bonded_neighbours_Å": {"Mo65": "O67 1.68, O66 1.68, Cl69 2.25, Cl68 2.25"}, "bader_charges_e": {"Mo65": 2.46}, "homo_lumo_gap_eV": {"r²SCAN+rVV10": 4.18}}, "the bound molecule": {"bonded_neighbours_Å": {"Co49": "O67 1.97, 9 Co at 2.36 to 2.59, Mo65 2.61", "Co53": "9 Co at 2.34 to 2.59, Mo65 2.36", "Mo65": "O66 1.75, O67 1.91, Cl68 2.30, Cl69 2.66, Co53 2.36, Co49 2.61, Co52 2.87, Co54 2.87"}, "bader_charges_e": {"Co49": 0.15, "Co53": -0.12, "Mo65": 1.84, "sum over the atoms from the gas": -1.24}, "moments_muB": {"cell": 114.53, "Co49": 1.71, "Co53": 1.56, "Mo65": -0.52}, "work_function_eV": 5.45, "dipole_e_Å": -0.14}}, "vibrations": {"method": "r²SCAN+rVV10, harmonic, with imaginary wavenumbers written as negative", "moving_atoms": "Cl2MoO2", "zero_point_energy_less_the_reactants_eV": -0.01, "wavenumbers_per_cm": [823, 568, 389, 380, 273, 250, 220, 196, 169, 160, 132, 113, 91, 61, 43]}, "positions_Å": "Co49 1.17 0.72 11.93; Co52 2.48 -1.43 12.06; Co53 3.75 0.67 11.91; Co54 2.41 2.84 12.20; Co57 6.19 0.69 12.09; Co58 4.93 2.88 12.07; Co64 -0.03 -1.43 12.10; Mo65 2.71 0.65 14.03; O66 2.15 2.30 14.16; O67 1.28 -0.48 13.48; Cl68 3.43 -0.72 15.73; Cl69 5.19 1.60 14.05"}, "reactions": [{"sort": "scission of its Mo–Cl bond", "equation": "MoO₂Cl₂ → MoO₂Cl* + Cl*", "reacting_bonds": {"where_the_path's_search_began": "with only the ligand brought to a Co atom bonded to nine Co", "bonds_to_break": ["Mo65–Cl69"], "pairs_that_the_search_drew_together": ["Cl69–Co49"]}, "outcome": "No barrier was found along this path. DFT followed it downhill to the reacted state. It starts 0.31 eV below the reactants apart, with the gas's nearest atom 3.4 Å from one of the surface's. The product has a lower form, which a learned potential found and DFT relaxed, and the way to it wasn't calculated. The reaction energy is that form's.", "values": [{"quantity": "reaction energy with all the products on the surface, from the reactants apart", "eV": {"r²SCAN+rVV10": -3.24, "optB88-vdW": -2.69, "rev-vdW-DF2": -2.68, "RPBE": -0.98}}], "states": [{"state": "the path's start", "is": "no minimum, but the point from which DFT's free relaxation began, as the potential's search placed it", "energy_eV": -0.31, "lengths_Å": {"Mo65–Cl69": 2.26, "Cl69–Co49": 3.37}}, {"state": "the path's end", "is": "a minimum", "energy_eV": -2.93, "lengths_Å": {"Mo65–Cl69": 3.21, "Cl69–Co49": 2.38}, "bonded_neighbours_Å": {"Co49": "Cl69 2.38, 9 Co at 2.42 to 2.57, Mo65 2.63", "Mo65": "O66 1.74, O67 1.88, Cl68 2.27, Co52 2.38, Co49 2.63, Co64 2.67", "Cl69": "Co50 2.30, Co61 2.37, Co49 2.38"}, "bader_charges_e": {"Co49": 0.08, "Mo65": 1.75, "Cl69": -0.56, "sum over the atoms from the gas": -1.31}, "moments_muB": {"cell": 114.64, "Co49": 1.67, "Mo65": -0.4, "Cl69": 0.08}, "work_function_eV": 5.14, "dipole_e_Å": 0.01, "other_bonds_since_the_reactants": "Co49–Mo65, Co50–Cl69, Co51–O67, Co52–Mo65, Co52–O67, Co61–Cl69, Co63–O67, Co64–Mo65 and 1 more formed"}, {"state": "the settled product", "bonded_neighbours_Å": {"Co49": "Mo65 2.28, 9 Co at 2.35 to 2.60", "Mo65": "O66 1.75, O67 1.85, Cl68 2.27, Co49 2.28, Co52 2.64, Co64 2.80, Co53 2.89", "Cl69": "Co51 2.32, Co62 2.34, Co50 2.35"}, "bader_charges_e": {"Co49": -0.27, "Mo65": 1.79, "Cl69": -0.55}, "moments_muB": {"cell": 114.92, "Co49": 1.4, "Mo65": -0.31, "Cl69": 0.1}, "work_function_eV": 5.23, "dipole_e_Å": -0.03}], "positions_Å": {"the settled product": "Co49 1.19 0.79 11.94; Co50 0.04 2.84 12.07; Co51 3.69 -3.54 12.02; Co52 2.50 -1.45 11.92; Co53 3.69 0.72 12.07; Co62 -2.51 2.82 12.05; Co64 0.02 -1.44 12.23; Mo65 1.68 -0.05 14.00; O66 0.51 -1.34 14.18; O67 3.38 -0.66 13.60; Cl68 1.65 1.61 15.54; Cl69 -1.27 3.60 13.87"}}, {"sort": "scission of its Mo–O bond", "equation": "MoO₂Cl₂ → MoOCl₂* + O*", "reacting_bonds": {"where_the_path's_search_began": "with the molecule's Mo brought to a Co atom bonded to nine Co, and its O to a Co atom bonded to nine Co", "bonds_to_break": ["Mo65–O67"], "pairs_that_the_search_drew_together": ["Mo65–Co62", "O67–Co50"]}, "outcome": "Two saddles were found on the path. DFT relaxed another start to a lower form of the product than the path's end, and that gives the reaction energy. No way to it was joined.", "values": [{"quantity": "barrier, from the bound molecule to the highest saddle", "eV": {"r²SCAN+rVV10": 0.75, "optB88-vdW": 0.72, "rev-vdW-DF2": 0.76, "RPBE": 0.69}, "agreement": "The slab's 3 methods with dispersion span 0.04 eV, or 5% of r²SCAN+rVV10's value."}, {"quantity": "energy of the highest saddle, from the reactants apart", "eV": {"r²SCAN+rVV10": -2.0, "optB88-vdW": -1.5, "rev-vdW-DF2": -1.46, "RPBE": 0.23}}, {"quantity": "reaction energy with all the products on the surface, from the reactants apart", "eV": {"r²SCAN+rVV10": -2.31, "optB88-vdW": -1.92, "rev-vdW-DF2": -1.91, "RPBE": -0.13}}], "notes": ["In the potential, 1 of the 18 paths that were found reached the product with no saddle."], "states": [{"state": "saddle 2", "is": "a saddle", "energy_eV": -2.0, "lengths_Å": {"Mo65–O67": 2.95, "Mo65–Co62": 2.86, "O67–Co50": 1.87}, "imaginary_wavenumber_per_cm": 39, "bonded_neighbours_Å": {"Co50": "O67 1.87, 9 Co at 2.43 to 2.54", "Co62": "O67 1.92, O66 2.20, 9 Co at 2.42 to 2.57, Mo65 2.86", "Mo65": "O66 1.78, Co51 2.27, Co63 2.78, Co62 2.86, Co52 2.98, Cl69 2.27, Cl68 2.32", "O67": "Co61 1.86, Co50 1.87, Co62 1.92"}, "bader_charges_e": {"Co50": 0.3, "Co62": 0.38, "Mo65": 1.59, "O67": -1.04, "sum over the atoms from the gas": -1.47}, "moments_muB": {"cell": 116.22, "Co50": 1.92, "Co62": 1.91, "Mo65": 0.22, "O67": 0.28}, "work_function_eV": 5.23, "dipole_e_Å": -0.04, "other_bonds_since_the_reactants": "Co51–Mo65, Co52–Mo65, Co52–Cl68, Co61–O67, Co62–O66, Co63–Mo65 and Co63–O66 formed"}, {"state": "the products together on the surface", "bonded_neighbours_Å": {"Co50": "Cl68 2.37, 9 Co at 2.46 to 2.55, Mo65 2.73", "Co62": "9 Co at 2.38 to 2.50", "Mo65": "O66 1.80, Co51 2.21, Co55 2.68, Co50 2.73, Co56 2.91, Cl69 2.27, Cl68 2.35", "O67": "Co64 1.85, Co49 1.85, Co52 1.87"}, "bader_charges_e": {"Co50": 0.1, "Co62": 0.03, "Mo65": 1.52, "O67": -1.02}, "moments_muB": {"cell": 114.73, "Co50": 1.71, "Co62": 1.86, "Mo65": -0.51, "O67": 0.24}, "work_function_eV": 5.23, "dipole_e_Å": -0.03}]}], "rates": {"about": "Rates are by transition-state theory, from each named method's energies on r²SCAN+rVV10's structures, with a value for each temperature. The spread is the range of the methods' logarithms. rev-vdW-DF2 and optB88-vdW are close kin, so their agreement shows little. Gases are ideal, with their translation, rigid rotation, symmetry number and spin. Calculated vibrations are r²SCAN+rVV10's harmonic ones, of the whole molecule and of the surface's light atoms that it engages. A small imaginary one counts as real, and any under 50 cm⁻¹ is raised to that. Estimated vibrations come from a rule of ours, which turns a gas's rigid motions into soft vibrations and is fitted to calculated ones, so their prefactors are only typical ones. On 919 calculated states, most of them outside that fit, it misses the free energy's thermal part by 12% on average (about 13-fold in a rate at 280 °C), and by far more with bulky ligands, so it's shifted to match a like calculated state where there is one. Every site is taken to cover 0.2 nm², to match the calculated one, to ignore its neighbours and to trap each molecule that strikes it while it's empty. Desorption follows from that by detailed balance. “At once” marks a constant over kT/h, about 10¹³ s⁻¹, where this theory fails and no spread is given. A reaction's rate is how fast an unreacted site is converted for good, if that were its only reaction. A product can fall back until its by-product leaves, or until a further step uses it up, which is assumed to take a second. Only the time that a site spends unreacted is counted, so a rate can exceed that step's. A reaction with no barrier, whose product lies below the bound molecule, is taken straight from the gas, with no wait as that molecule, so its rate is an upper limit. The rate includes the wait for a molecule, so it can't exceed the collisions, and methods that all reach that limit may still differ on the barrier. Tunnelling, other conformers and a weakly bound molecule's free gliding are left out, so the spread isn't the whole error. These are single steps on an ideal face, and not rates of growth.", "celsius": [150, 250, 350, 450], "gas_pressure_Pa": 10, "log10_collisions_with_a_site_per_second": [4.3, 4.2, 4.2, 4.1], "the_whole_molecule": {"vibrations": "calculated", "entropy_of_adsorption_J_per_mol_K_at_250_C_and_1_bar": -185, "desorption": {"log10_prefactor_per_second_at_250_C": 17.6, "arrhenius_activation_energy_eV_at_250_C": {"r²SCAN+rVV10": 2.67, "rev-vdW-DF2": 2.14, "optB88-vdW": 2.14}, "log10_rate_constant_per_second": {"r²SCAN+rVV10": [-14.2, -8.1, -4.0, -1.1], "rev-vdW-DF2": [-7.8, -2.9, 0.3, 2.7], "optB88-vdW": [-7.9, -3.0, 0.3, 2.6], "spread": [6.4, 5.2, 4.3, 3.8]}}, "log10_share_of_sites_taken_if_it_did_not_react": {"r²SCAN+rVV10": [0.0, 0.0, 0.0, 0.0], "rev-vdW-DF2": [0.0, 0.0, 0.0, 0.0], "optB88-vdW": [0.0, 0.0, 0.0, 0.0], "spread": [0.0, 0.0, 0.0, 0.0]}}, "reactions": [{"equation": "MoO₂Cl₂ → MoO₂Cl* + Cl*", "note": "No barrier was found on the path to its product, so its rate is an upper limit.", "vibrations": "calculated", "log10_chance_that_a_colliding_molecule_reacts_before_it_leaves": {"r²SCAN+rVV10": [0.0, 0.0, 0.0, 0.0], "rev-vdW-DF2": [0.0, 0.0, 0.0, -0.1], "optB88-vdW": [0.0, 0.0, 0.0, -0.1], "spread": [0.0, 0.0, 0.0, 0.1]}, "log10_rate_per_site_per_second_if_it_were_the_only_reaction": {"r²SCAN+rVV10": [4.3, 4.2, 4.2, 4.1], "rev-vdW-DF2": [4.3, 4.2, 4.2, 4.1], "optB88-vdW": [4.3, 4.2, 4.2, 4.1], "spread": [0.0, 0.0, 0.0, 0.0]}}, {"equation": "MoO₂Cl₂ → MoOCl₂* + O*", "note": "By r²SCAN+rVV10 at 150 °C its product mostly falls back, so its rate rests on the assumed further step, and would be higher if that is quicker, as when its parts move apart on the metal or one of them desorbs.", "vibrations": "calculated and estimated", "over_its_transition_state_from_the_bound_molecule": {"log10_prefactor_per_second_at_250_C": 13.2, "log10_rate_constant_per_second": {"r²SCAN+rVV10": [3.7, 5.5, 6.7, 7.7], "rev-vdW-DF2": [3.7, 5.5, 6.7, 7.6], "optB88-vdW": [4.0, 5.8, 7.0, 7.9], "spread": [0.3, 0.3, 0.3, 0.3]}}, "log10_rate_per_site_per_second_if_it_were_the_only_reaction": {"r²SCAN+rVV10": [-5.2, -4.2, -3.6, -3.1], "rev-vdW-DF2": [-3.6, -2.9, -2.5, -2.1], "optB88-vdW": [-3.6, -2.9, -2.5, -2.1], "spread": [1.6, 1.3, 1.1, 1.0]}}]}, "run_times": ["placing of the adsorbate's starts, by geometry alone: 3 s on 4 vCPUs (AMD EPYC).", "relaxations with a learned potential, and not DFT, 2 runs (69 atoms): 2 to 24 s each on one shared H100.", "anneals by molecular dynamics, and relaxations with a learned potential, and not DFT, 3 runs (69 atoms): 30 to 61 s each on one shared H100.", "search for poses with the learned potential PET-MAD-S 1.6.0 and D3 (69 atoms): 1,047 s on 16 vCPUs (AMD EPYC).", "search for poses with the learned potential PET-OMat-S 1.0.0 and D3 (69 atoms): 520 s on 16 vCPUs (AMD EPYC).", "r²SCAN+rVV10 relaxation in our DFT code, with the learned potential PET-OMat choosing the steps (64 atoms): 371 s on 16 vCPUs (AMD EPYC).", "r²SCAN+rVV10 single point in our DFT code, with a search for lower electronic states, 12 runs (64 to 69 atoms): 319 to 788 s each on 16 vCPUs (AMD EPYC, Intel Xeon).", "r²SCAN+rVV10 relaxation of a molecule in our DFT code, with the learned potential PET-MAD choosing the steps (5 atoms): 22 s on 8 vCPUs (AMD EPYC).", "r²SCAN+rVV10 single point of a molecule in our DFT code, with a search for lower electronic states (5 atoms): 33 s on 8 vCPUs (AMD EPYC).", "r²SCAN+rVV10 relaxation in our DFT code, with the learned potential PET-MAD choosing the steps, 9 runs (69 atoms): 540 to 2,955 s each on 16 vCPUs (AMD EPYC).", "search for the step's paths with the learned potential PET-MAD and D3(BJ), 2 runs (69 atoms): 1,949 to 2,212 s each on 16 vCPUs (AMD EPYC).", "r²SCAN+rVV10 search for saddles and their ends in our DFT code, with the learned potential PET-MAD choosing the steps, 2 runs (69 atoms): 2,119 to 29,942 s each on 16 vCPUs (AMD EPYC).", "rev-vdW-DF2 single point in our DFT code, with a search for lower electronic states, 5 runs (64 to 69 atoms): 139 to 348 s each on 16 vCPUs (AMD EPYC).", "optB88-vdW single point in our DFT code, with a search for lower electronic states, 5 runs (64 to 69 atoms): 136 to 325 s each on 16 vCPUs (AMD EPYC).", "RPBE single point in our DFT code, with a search for lower electronic states, 5 runs (64 to 69 atoms): 123 to 493 s each on 16 vCPUs (AMD EPYC, Intel Xeon).", "rev-vdW-DF2 single point of a molecule in our DFT code, with a search for lower electronic states (5 atoms): 16 s on 8 vCPUs (AMD EPYC).", "optB88-vdW single point of a molecule in our DFT code, with a search for lower electronic states (5 atoms): 15 s on 8 vCPUs (AMD EPYC).", "RPBE single point of a molecule in our DFT code, with a search for lower electronic states (5 atoms): 9 s on 8 vCPUs (AMD EPYC).", "rev-vdW-DF2 single points on 5 structures in our DFT code, with a search for lower electronic states (69 atoms): 1,124 s on 16 vCPUs (AMD EPYC).", "optB88-vdW single points on 5 structures in our DFT code, with a search for lower electronic states (69 atoms): 1,661 s on 16 vCPUs (AMD EPYC).", "RPBE single points on 5 structures in our DFT code, with a search for lower electronic states (69 atoms): 1,093 s on 16 vCPUs (AMD EPYC).", "r²SCAN+rVV10 force constants by finite differences in our DFT code, 3 runs (69 atoms): 3,382 to 4,537 s each on 16 vCPUs (AMD EPYC, Intel Xeon).", "r²SCAN+rVV10 force constants by finite differences in our DFT code (5 atoms): 143 s on 8 vCPUs (AMD EPYC)."]}